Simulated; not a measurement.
{"formula": "Sr2PdSnO6", "space_group": "P2_1/c", "property": "Bader charges", "method": {"name": "r²SCAN, with Bader's analysis of the density", "program": "our DFT code", "known_error": "In our tests on over 100 crystals, our DFT code's and VASP's mean charges of an element differed by 0.01 e in the median, and by about 0.3 e at most, in perchlorates, where our DFT code's match a calculation with all the electrons."}, "notes": ["A Bader charge is not an oxidation state: in a salt it's usually smaller, and in an alloy it also counts how the atoms share the space.", "Our own script averages the atoms' charges, and gives any maximum of the density on a bond between two like atoms of a non-metal or metalloid to those atoms.", "The values leave out spin–orbit coupling.", "The remaining notes are on the crystal's structure and ground state.", "The gap of an oxide of Zn, Cd, In or tetravalent Sn in r²SCAN is often half the real one."], "structure": {"cell": {"a": 5.669, "b": 5.641, "c": 9.771, "beta": 125.28}, "sites": [["Sr", "4e", 0.2433, 0.0301, 0.7491], ["Pd", "2a", 0, 0, 0], ["Sn", "2d", 0.5, 0, 0.5], ["O", "4e", 0.1774, 0.2188, 0.4631], ["O", "4e", 0.2432, 0.715, 0.4626], ["O", "4e", 0.318, 0.0104, 0.2476]], "relaxed_in": "r²SCAN", "starting_structure": "a calculated one from the Alexandria database"}, "values": {"mean_charges_e": {"Sr": 1.63, "Pd": 1.52, "Sn": 2.55, "O": -1.22}, "mean_basin_volumes_Å3": {"Sr": 15.6, "Pd": 10.8, "Sn": 9.6, "O": 12.7}}, "ground_state": {"method": "r²SCAN", "program": "our DFT code", "energy_above_hull_meV_per_atom": 31, "magnetic_order": "none"}, "run_times": {"this_property": ["Our DFT code, r²SCAN single point with Bader charges (20 atoms, 150 k-points): 15 s on 16 vCPUs (AMD EPYC)."]}}